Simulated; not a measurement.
{"material": "amorphous Si₇₀Y₃₀ oxynitride with 36% N", "family": "silicate glasses and oxynitrides", "design": {"base": "Si", "second": "Y", "second_percent": 30, "third": null, "third_percent": 0, "fourth": null, "fourth_percent": 0, "nitrogen": 36}, "nominal_atomic_percent": {"N": 21.98, "O": 39.08, "Si": 27.26, "Y": 11.68}, "method": "One cell of this glass, which learned potentials quenched from the melt and DFT then relaxed. One cell's values scatter about the glass's. Springs kept the hot anions from pairing. So fast a quench leaves more disorder than a real glass has, and the composition may really crystallise or unmix. VASP then calculated the cells in r²SCAN+rVV10 at one k-point, without spin. A cell counts as relaxed if no force is over 0.15 eV/Å. A learned potential proposes how the ions follow a strain or a field, and directions in which it slides are pinned. That can leave one cell's modulus a fifth too high. The moduli are Voigt's averages, an upper bound. Neighbours are counted within 1.32 times the cation's usual distance to its three nearest anions, and their means are over the cations. The mean bond length averages each kind of bond's median. The formation energy is from the elements' crystals and molecules, whose runs had their own cutoff and k-meshes, with no correction. The electrons' responses are plain r²SCAN's. The spectrum is of independent electrons on a finer mesh, with the empty bands raised by HSE06's shift. Tauc's line is fitted where α is 30,000 to 200,000 per cm, and no gap is given where it ends well below the cells' lowest transitions. The index is at 633 nm, from ε∞ in a finite field, with that spectrum's dispersion.", "check_against_measurements": {"summary": "Against measurements on dense films and bulk glasses of oxides and oxynitrides, this method's mean error, and its root-mean-square error in a change, were: density 1% low and 5% (45 cases); Young's modulus 18% low and 21% (29 cases); index 1% high and 3% (34 cases); dielectric constant κ 3% low and 37% (76 cases); Tauc gap 13% low and 23% (31 cases, and 1 with no value). Over amorphous materials of all sorts, they were 1% high and 2% for 50 bond lengths, and 1% high and 13% for 53 coordination numbers. No formation energy or thermal conductivity was compared.", "properties": {"density": {"bar": "met", "least_change_taken_as_resolved": "12%"}, "Young's modulus": {"bar": "missed, with an error in a change of 21% (23% among films), against a bar of 11% and 64% for predicting no change", "least_change_taken_as_resolved": "26%"}, "refractive index": {"bar": "missed, with an error in a change of 4.1% among films, against a bar of 3.5% and 19% for predicting no change", "least_change_taken_as_resolved": "7%"}, "dielectric constant κ": {"bar": "missed, with an error in a change of 37% (45% among films), against a bar of 15% and 90% for predicting no change", "least_change_taken_as_resolved": "45%"}, "Tauc gap": {"bar": "missed, with an error in a change of 23%, against a bar of 9% and 39% for predicting no change", "least_change_taken_as_resolved": "26%"}, "mean bond length": {"bar": "missed, with an error in a change of 2.7% among films, against a bar of 2% and 22% for predicting no change", "least_change_taken_as_resolved": "4%"}, "mean coordination number": {"bar": "missed, with an error in a change of 13% (15% among films), against a bar of 10% and 69% for predicting no change", "least_change_taken_as_resolved": "17%"}}}, "atoms_in_the_cell": {"N": 22, "O": 39, "Si": 27, "Y": 12}, "density_g_per_cm3": 3.547, "youngs_modulus_gpa": 124.841, "mean_coordination": 4.692, "mean_bond_length_angstrom": 1.972, "formation_energy_ev_per_atom": -2.51, "static_dielectric_constant": 9.253, "refractive_index": 1.855, "tauc_gap_ev": 4.53, "bulk_modulus_gpa": 99.182, "shear_modulus_gpa": 48.38, "electronic_dielectric_constant": 3.352, "hse06_gap_between_levels_at_gamma_ev": 4.32, "failures": [], "structure_from_the_learned_potential": {"cubic_cell_side_angstrom": 10.917, "positions_angstrom": {"N": [[0.102, 10.504, 4.841], [0.206, 3.697, 10.103], [4.262, 4.563, 6.756], [5.349, 1.022, 2.747], [8.044, 8.079, 7.907], [9.03, 6.083, 1.393], [5.939, 6.158, 8.157], [9.542, 2.464, 6.163], [7.007, 1.711, 7.112], [3.443, 7.254, 6.947], [8.653, 10.453, 6.293], [1.645, 4.51, 8.001], [7.598, 1.593, 4.365], [3.205, 2.917, 9.131], [2.836, 2.544, 6.176], [2.37, 5.082, 10.852], [5.64, 6.686, 5.418], [10.198, 9.758, 8.664], [3.873, 7.4, 0.263], [1.409, 10.225, 9.953], [4.216, 1.756, 0.488], [4.632, 9.804, 0.893]], "O": [[5.226, 0.874, 9.073], [1.382, 9.161, 2.795], [0.757, 5.426, 2.497], [0.709, 7.7, 10.313], [1.12, 7.187, 4.462], [9.243, 8.824, 3.77], [2.521, 4.861, 4.634], [3.608, 8.076, 3.421], [1.412, 8.466, 7.745], [2.321, 3.304, 2.539], [7.642, 6.648, 3.777], [4.682, 3.359, 4.216], [0.039, 2.37, 1.509], [10.142, 10.659, 2.218], [6.925, 3.6, 2.366], [0.451, 2.541, 4.145], [8.651, 2.794, 0.299], [1.614, 0.735, 2.806], [5.949, 10.225, 4.867], [10.258, 6.23, 7.839], [10.092, 1.141, 10.13], [5.938, 8.509, 9.705], [2.39, 9.281, 5.4], [5.946, 3.144, 9.686], [7.406, 10.263, 2.746], [6.454, 7.725, 1.341], [7.547, 10.495, 8.756], [5.174, 4.943, 0.565], [9.892, 8.04, 6.005], [9.143, 3.846, 3.735], [7.684, 6.739, 10.225], [10.742, 4.793, 5.481], [3.503, 10.213, 7.341], [8.245, 5.921, 6.243], [3.494, 5.516, 2.279], [8.78, 8.775, 1.064], [8.304, 3.851, 8.801], [6.986, 4.245, 5.013], [0.653, 1.219, 7.985]], "Si": [[8.251, 1.345, 6.024], [4.827, 0.46, 1.301], [6.513, 0.388, 3.748], [1.907, 4.007, 9.671], [7.575, 3.25, 3.79], [8.049, 7.316, 0.852], [0.67, 8.863, 9.187], [2.868, 8.785, 6.949], [0.508, 10.513, 3.231], [7.055, 5.908, 5.068], [0.208, 0.259, 9.198], [9.715, 9.537, 5.26], [8.669, 9.703, 7.937], [2.177, 8.327, 4.061], [2.198, 4.913, 3.023], [8.863, 9.679, 2.397], [6.805, 7.352, 8.915], [5.248, 8.354, 0.286], [9.099, 7.044, 7.071], [3.649, 3.774, 5.301], [3.003, 3.556, 7.554], [10.23, 2.552, 0.074], [4.8, 6.284, 6.872], [1.089, 2.268, 2.692], [3.756, 5.766, 0.593], [10.2, 3.36, 4.925], [4.573, 2.156, 9.817]], "Y": [[6.613, 3.974, 7.437], [10.29, 3.869, 7.878], [7.32, 4.524, 0.158], [4.737, 3.275, 2.131], [2.431, 9.083, 0.681], [1.739, 0.624, 6.248], [5.715, 8.197, 3.726], [0.189, 5.785, 0.318], [9.875, 6.258, 3.618], [7.598, 1.646, 9.387], [1.337, 6.243, 6.554], [5.749, 10.745, 7.298]]}}, "structure_relaxed_by_dft": {"cubic_cell_side_angstrom": 10.888, "positions_angstrom": {"N": [[0.098, 10.488, 4.828], [0.193, 3.676, 10.085], [4.248, 4.545, 6.747], [5.295, 1.019, 2.775], [8.024, 8.059, 7.875], [9.023, 6.072, 1.392], [5.928, 6.135, 8.147], [9.495, 2.47, 6.15], [6.991, 1.688, 7.12], [3.436, 7.234, 6.94], [8.631, 10.422, 6.28], [1.631, 4.489, 7.981], [7.568, 1.579, 4.356], [3.179, 2.884, 9.103], [2.843, 2.529, 6.151], [2.364, 5.056, 10.824], [5.623, 6.651, 5.409], [10.183, 9.745, 8.641], [3.859, 7.395, 0.246], [1.426, 10.222, 9.91], [4.194, 1.758, 0.5], [4.633, 9.79, 0.884]], "O": [[5.197, 0.834, 9.074], [1.353, 9.124, 2.779], [0.766, 5.429, 2.48], [0.735, 7.696, 10.291], [1.118, 7.159, 4.448], [9.21, 8.813, 3.749], [2.519, 4.859, 4.63], [3.594, 8.058, 3.38], [1.399, 8.455, 7.702], [2.326, 3.302, 2.54], [7.626, 6.624, 3.766], [4.695, 3.374, 4.201], [0.033, 2.37, 1.524], [10.112, 10.654, 2.2], [6.904, 3.587, 2.351], [0.468, 2.528, 4.151], [8.609, 2.771, 0.323], [1.626, 0.726, 2.782], [5.945, 10.171, 4.863], [10.237, 6.219, 7.844], [10.055, 1.136, 10.113], [5.928, 8.495, 9.668], [2.395, 9.257, 5.369], [5.909, 3.12, 9.64], [7.373, 10.258, 2.705], [6.446, 7.708, 1.328], [7.544, 10.458, 8.765], [5.169, 4.947, 0.542], [9.874, 8.004, 5.972], [9.128, 3.817, 3.709], [7.687, 6.729, 10.191], [10.714, 4.787, 5.462], [3.494, 10.197, 7.319], [8.238, 5.888, 6.229], [3.499, 5.515, 2.268], [8.763, 8.771, 1.04], [8.275, 3.847, 8.808], [6.98, 4.217, 5.002], [0.627, 1.258, 7.958]], "Si": [[8.224, 1.334, 6.011], [4.78, 0.465, 1.331], [6.481, 0.38, 3.745], [1.892, 3.979, 9.65], [7.555, 3.225, 3.774], [8.041, 7.304, 0.846], [0.682, 8.858, 9.156], [2.864, 8.766, 6.925], [0.502, 10.491, 3.217], [7.042, 5.878, 5.059], [0.214, 0.277, 9.174], [9.689, 9.512, 5.244], [8.655, 9.68, 7.918], [2.168, 8.302, 4.038], [2.203, 4.916, 3.018], [8.831, 9.672, 2.378], [6.799, 7.333, 8.89], [5.237, 8.343, 0.275], [9.083, 7.021, 7.052], [3.652, 3.764, 5.285], [2.986, 3.536, 7.533], [10.19, 2.545, 0.091], [4.789, 6.26, 6.865], [1.098, 2.264, 2.693], [3.746, 5.762, 0.572], [10.173, 3.35, 4.914], [4.539, 2.129, 9.795]], "Y": [[6.586, 3.927, 7.437], [10.248, 3.854, 7.859], [7.31, 4.517, 0.136], [4.726, 3.296, 2.116], [2.423, 9.069, 0.671], [1.735, 0.629, 6.238], [5.703, 8.158, 3.706], [0.183, 5.783, 0.306], [9.852, 6.241, 3.615], [7.558, 1.615, 9.399], [1.327, 6.231, 6.547], [5.736, 10.687, 7.301]]}}, "run_times": ["melt and quench on the learned potential PET-MAD-S 1.6 (with VASP's single points, to correct its pressure), 6 runs (95 to 100 atoms): 6,658 to 11,149 s each on 4 vCPUs (AMD EPYC).", "r²SCAN+rVV10 relaxation in VASP, 6 runs (95 to 100 atoms): 367 to 557 s each on 16 vCPUs (AMD EPYC).", "r²SCAN response to a field in VASP, 4 runs (98 to 100 atoms): 1,432 to 2,066 s each on 16 vCPUs (AMD EPYC).", "r²SCAN+rVV10 force constants in VASP, 4 runs (98 to 100 atoms): 407 to 1,090 s each on 16 vCPUs (AMD EPYC).", "r²SCAN+rVV10 elastic constants in VASP, 6 runs (95 to 100 atoms): 766 to 2,733 s each on 16 vCPUs (AMD EPYC).", "HSE06 levels in VASP, 4 runs (98 to 100 atoms): 116 to 203 s each on 16 vCPUs (AMD EPYC, Intel Xeon).", "r²SCAN optical spectrum in VASP, 4 runs (98 to 100 atoms): 545 to 874 s each on 16 vCPUs (AMD EPYC)."]}